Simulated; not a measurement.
{"formula": "K3Mo2O7Br", "space_group": "P6_3/mmc", "property": "band gap", "method": {"name": "HSE06, without phonons or spin–orbit coupling, but for the values that name the coupling", "program": "dft"}, "values": {"band_gap_eV": 4.33, "gap_type": "direct", "valence_top_at": "M", "conduction_bottom_at": "M", "least_direct_gap_eV": 4.33, "band_gap_with_spin_orbit_eV": 4.24}, "structure": {"cell": {"a": 5.997, "c": 15.626}, "sites": [["K", "2c", "1/3", "2/3", 0.25], ["K", "4f", "1/3", "2/3", 0.5409], ["Mo", "4e", 0, 0, 0.13], ["O", "2b", 0, 0, 0.25], ["O", "12k", 0.157, 0.314, 0.0917], ["Br", "2d", "1/3", "2/3", 0.75]], "relaxed_in": "r²SCAN", "starting_structure": "a calculated one from the Materials Project"}, "ground_state": {"method": "r²SCAN", "program": "dft", "energy_above_hull_meV_per_atom": 12, "band_gap_eV": 3.5, "magnetic_order": "none"}, "notes_on_the_results": {"notes": ["The gap with spin–orbit coupling is HSE06's, less the 0.09 eV that the coupling takes from the gap in r²SCAN on this structure."], "on_the_method": {"known_error": "In our tests on 35 oxides of early transition metals to which it gave over 4 eV, HSE06's gap was always wider than the measured one, mostly an edge of absorption, by 1.0 eV on average."}}, "run_times": {"this_property": ["HSE06 single point with band energies (26 atoms, 32 k-points, bands at 2 k-points): 42 s on 16 vCPUs (AMD EPYC).", "r²SCAN+SOC single point with band energies (26 atoms, 32 k-points, with a search for the band edges over many further k-points): 22 s on 16 vCPUs (AMD EPYC).", "Together these used 17 vCPU-minutes.", "Of these, the runs added for a study of the band edges with spin–orbit coupling (methods run: r²SCAN+SOC) used 5.9 vCPU-minutes.", "A calculation may also rest on runs that weren't added for it."]}}